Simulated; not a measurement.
{"formula": "RuSe", "space_group": "P4/nmm", "property": "orbital make-up of the electronic states", "method": {"name": "r²SCAN+rVV10, with Löwdin's projections of the states", "program": "our DFT code", "known_error": "In our tests on 61 crystals, our DFT code and VASP agreed within 0.05 eV on a centre and 1 point on a share nine times in ten, but another choice of orbitals often changes a share by 10 to 60% of itself, and typically moves a centre by 0.1 eV, or by 0.3 for an early metal's d and 0.7 for a metal's p."}, "notes": ["Our DFT code projects the states on free atoms' orbitals, made orthogonal by Löwdin's method, and our own script averages over energy, so counts and shares are approximate.", "A shell's centre is the mean energy of the middle 80% of its filled states, over all its element's atoms, and its marks are the means around their 10% and 90% points. Its count includes its share of the bonds, so a formally empty shell has one too.", "Energies are from the Fermi level, and states are counted down to −12 eV, or −17 for Se 4p. A shell may have gaps between its marks, so its centre is a mean and needn't be a level. Weight in a distant band can pull a mark far out, and the centre too.", "Densities of states are of both spins, and are converged to about 5%, except beside narrow peaks and in dips. Those at the Fermi level are averaged over about 0.1 eV, so beside a steep edge they take in its tail.", "The rest of the states lies in shells that aren't named, such as most elements' outer s, or in no orbital, as between the atoms. Most metals' empty p shells aren't projected on, so their neighbours' counts and shares take in part of that weight.", "These states are calculated without spin–orbit coupling, which would split Se 4p."], "values": {"filled_shells": {"Ru 4d": {"electrons_per_atom": 7.3, "centre_eV": -2.58, "lower_mark_eV": -5.6, "upper_mark_eV": -0.7}, "Se 4p": {"electrons_per_atom": 4.1, "centre_eV": -4.91, "lower_mark_eV": -6.3, "upper_mark_eV": -2.4}}, "states_at_the_fermi_level_per_eV_per_atom": 0.39, "mean_states_per_eV_per_atom_in_ranges_from_the_fermi_level": {"−1.5 to 0 eV": 1.02, "−0.3 to 0 eV": 0.42, "0 to 0.3 eV": 0.33, "0 to 1.5 eV": 0.4}, "shares_at_the_fermi_level_percent": {"Ru 4d": 79, "Se 4p": 17, "the rest": 4}, "states_at_the_fermi_level_per_eV_per_atom_of_its_element": {"Ru 4d": 0.61, "Se 4p": 0.13}}, "structure": {"origin_choice": 2, "cell": {"a": 3.952, "c": 5.248}, "sites": [["Ru", "2a", 0.75, 0.25, 0], ["Se", "2c", 0.25, 0.25, 0.2614]], "relaxed_in": "r²SCAN+rVV10", "starting_structure": "a calculated one from the Alexandria database"}, "ground_state": {"method": "r²SCAN+rVV10", "program": "our DFT code", "energy_above_hull_meV_per_atom": 177, "magnetic_order": "none"}, "notes_on_the_results": {"notes": ["Within 1.5 eV of the Fermi level the density of states, per eV and atom and averaged over about 0.1 eV, is highest (1.74) at −1.20 eV. It stays above half of that from −1.88 to −0.63 eV, which reaches beyond those 1.5 eV. Within 1.5 eV of the Fermi level it is lowest (0.26) at +0.55 eV."]}, "run_times": {"this_property": ["Our DFT code, r²SCAN+rVV10 single point with density of states (4 atoms, 567 k-points, 3,757-point k-mesh for the density of states): 31 s on 4 vCPUs (Intel Xeon)."]}}